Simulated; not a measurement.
{"material": "amorphous Al₀.₅Si₀.₅O₀.₃₉N₀.₉₁ on GaN", "family": "amorphous insulators on GaN and silicon carbide", "design": {"channel": "GaN", "host": "Si", "guest": "Al", "share": 0.5, "nitrogen": 0.7}, "what": "one periodic stack of amorphous Al₀.₅Si₀.₅O₀.₃₉N₀.₉₁ and GaN(0001), with two interfaces", "formula": "Al31Ga120H18N181O26Si31", "method": "Quenched from the melt with the learned potential PET-MAD, and partly relaxed in r²SCAN with the channel's inner planes held. The barriers use this stack's line-up, HSE06 edges for the channel, and dielectric-dependent PBE0 edges for the vibrating glass. The channel is two mirrored halves, whose backs are capped with hydrogen and face each other across a gap.", "check_against_measurements": {"summary": "Barriers for holes were compared with 18 photoemission values from three groups, mostly of simple oxides on GaN. A change of insulator within one group's values was 0.63 eV off, against 1.03 eV for predicting no change, but among the metal oxides alone it was hardly better than predicting no change. Barriers for electrons failed the same check (1.6 eV off, no better than no change), and oxynitrides, the interface's own dipole and the other properties are unchecked.", "properties": {"barrier for holes": {"bar": "missed, with an error in a change of 0.63 eV, where 0.5 was allowed and predicting no change gives 1.03", "least_change_taken_as_resolved": "0.65 eV"}}, "failed": {"barrier for electrons": "an error in a change of 1.63 eV, against a bar of 0.50 and 1.60 for predicting no change"}}, "known_limit": "Against 12 measured cases on GaN and SiC, ten of this method's conduction edges were within about 0.8 eV, as often high as low. MgO's was about 3 eV too low, and that of an oxide of Al and Ti 1.5 eV too high. So a change in the barrier for electrons between insulators was no better than predicting none.", "caveats": ["By our own rule, a cell is partly crystallised if its cations' strongest Bragg peak is over half a perfect crystal's. Glassy ones have 0.15 to 0.4 of it, and some lie between.", "The hybrid's gaps of these glasses can miss those of real films by about 2 eV either way. Silica's is 9.9 eV against a measured 8.9 (Afanas'ev and Stesmans, 2000), and MgO's barriers on GaN are 2.3 eV for holes and 0.1 for electrons, against a measured 1.2 and 2.8 (Supardan and colleagues, 2019)."], "against_photoemission": "This very pair wasn't compared. In the check's Si₃N₄ on GaN, the barrier for holes is 0.53 eV above one group's measured value. Nitrogen moves the valence edge, and this design may miss by another amount.", "quench_ps": 13.8, "partly_crystallised": false, "strongest_bragg_peak_of_the_cations": 0.276, "barriers_ev": {"electrons": 1.471, "holes": 0.287}, "r2scan_gap_at_one_k_point_ev": 1.705, "largest_force_left_ev_angstrom": 0.208, "structure_from_learned_potential": {"lattice_angstrom": [[9.567, 5.524, 0.0], [-9.567, 5.524, 0.0], [0.0, 0.0, 47.427]], "sites_fractional": [["Ga", 0.0051, 0.504, 0.5911], ["Ga", 0.1724, 0.8343, 0.5899], ["Ga", 0.0047, 0.0025, 0.5922], ["Ga", 0.1779, 0.3439, 0.5915], ["Ga", 0.3466, 0.6751, 0.5913], ["Ga", 0.3436, 0.1691, 0.5934], ["Ga", 0.508, 0.503, 0.592], ["Ga", 0.6768, 0.8362, 0.589], ["Ga", 0.5082, 0.0003, 0.592], ["Ga", 0.6744, 0.3316, 0.5928], ["Ga", 0.8388, 0.6643, 0.5893], ["Ga", 0.8524, 0.174, 0.5956], ["N", 0.1764, 0.6692, 0.5777], ["N", 0.341, 0.001, 0.5775], ["N", 0.1748, 0.1724, 0.5802], ["N", 0.3438, 0.5068, 0.5777], ["N", 0.5107, 0.8381, 0.5772], ["N", 0.507, 0.3351, 0.5785], ["N", 0.6731, 0.6681, 0.5771], ["N", 0.8422, 0.0061, 0.5781], ["N", 0.6793, 0.1669, 0.5798], ["N", 0.8361, 0.4967, 0.5769], ["N", 0.0058, 0.8366, 0.5774], ["N", 0.0105, 0.3399, 0.578], ["Ga", 0.1678, 0.6666, 0.5367], ["Ga", 0.3346, 0.0005, 0.5368], ["Ga", 0.1682, 0.1676, 0.5377], ["Ga", 0.3348, 0.501, 0.5367], ["Ga", 0.5009, 0.8342, 0.5363], ["Ga", 0.5009, 0.3333, 0.5374], ["Ga", 0.6669, 0.6662, 0.5363], ["Ga", 0.8351, 0.0022, 0.537], ["Ga", 0.6691, 0.1669, 0.538], ["Ga", 0.8331, 0.4987, 0.5364], ["Ga", 0.0007, 0.8341, 0.5365], ["Ga", 0.0007, 0.3337, 0.5371], ["N", 0.0, 0.5, 0.5233], ["N", 0.1667, 0.8333, 0.5233], ["N", 0.0, 0.0, 0.5233], ["N", 0.1667, 0.3333, 0.5233], ["N", 0.3333, 0.6667, 0.5233], ["N", 0.3333, 0.1667, 0.5233], ["N", 0.5, 0.5, 0.5233], ["N", 0.6667, 0.8333, 0.5233], ["N", 0.5, 0.0, 0.5233], ["N", 0.6667, 0.3333, 0.5233], ["N", 0.8333, 0.6667, 0.5233], ["N", 0.8333, 0.1667, 0.5233], ["Ga", 0.0, 0.5, 0.4821], ["Ga", 0.1667, 0.8333, 0.4821], ["Ga", 0.0, 0.0, 0.4821], ["Ga", 0.1667, 0.3333, 0.4821], ["Ga", 0.3333, 0.6667, 0.4821], ["Ga", 0.3333, 0.1667, 0.4821], ["Ga", 0.5, 0.5, 0.4821], ["Ga", 0.6667, 0.8333, 0.4821], ["Ga", 0.5, 0.0, 0.4821], ["Ga", 0.6667, 0.3333, 0.4821], ["Ga", 0.8333, 0.6667, 0.4821], ["Ga", 0.8333, 0.1667, 0.4821], ["N", 0.1667, 0.6667, 0.4686], ["N", 0.3333, 1.0, 0.4686], ["N", 0.1667, 0.1667, 0.4686], ["N", 0.3333, 0.5, 0.4686], ["N", 0.5, 0.8333, 0.4686], ["N", 0.5, 0.3333, 0.4686], ["N", 0.6667, 0.6667, 0.4686], ["N", 0.8333, 1.0, 0.4686], ["N", 0.6667, 0.1667, 0.4686], ["N", 0.8333, 0.5, 0.4686], ["N", 0.0, 0.8333, 0.4686], ["N", 1.0, 0.3333, 0.4686], ["Ga", 0.1667, 0.6667, 0.4273], ["Ga", 0.3333, 1.0, 0.4273], ["Ga", 0.1667, 0.1667, 0.4273], ["Ga", 0.3333, 0.5, 0.4273], ["Ga", 0.5, 0.8333, 0.4273], ["Ga", 0.5, 0.3333, 0.4273], ["Ga", 0.6667, 0.6667, 0.4273], ["Ga", 0.8333, 1.0, 0.4273], ["Ga", 0.6667, 0.1667, 0.4273], ["Ga", 0.8333, 0.5, 0.4273], ["Ga", 0.0, 0.8333, 0.4273], ["Ga", 1.0, 0.3333, 0.4273], ["N", 0.0, 0.5, 0.4138], ["N", 0.1667, 0.8333, 0.4138], ["N", 0.0, 0.0, 0.4138], ["N", 0.1667, 0.3333, 0.4138], ["N", 0.3333, 0.6667, 0.4138], ["N", 0.3333, 0.1667, 0.4138], ["N", 0.5, 0.5, 0.4138], ["N", 0.6667, 0.8333, 0.4138], ["N", 0.5, 0.0, 0.4138], ["N", 0.6667, 0.3333, 0.4138], ["N", 0.8333, 0.6667, 0.4138], ["N", 0.8333, 0.1667, 0.4138], ["Ga", 0.0, 0.5, 0.3725], ["Ga", 0.1667, 0.8333, 0.3725], ["Ga", 0.0, 0.0, 0.3725], ["Ga", 0.1667, 0.3333, 0.3725], ["Ga", 0.3333, 0.6667, 0.3725], ["Ga", 0.3333, 0.1667, 0.3725], ["Ga", 0.5, 0.5, 0.3725], ["Ga", 0.6667, 0.8333, 0.3725], ["Ga", 0.5, 0.0, 0.3725], ["Ga", 0.6667, 0.3333, 0.3725], ["Ga", 0.8333, 0.6667, 0.3725], ["Ga", 0.8333, 0.1667, 0.3725], ["N", 0.1667, 0.6667, 0.3591], ["N", 0.3333, 1.0, 0.3591], ["N", 0.1667, 0.1667, 0.3591], ["N", 0.3333, 0.5, 0.3591], ["N", 0.5, 0.8333, 0.3591], ["N", 0.5, 0.3333, 0.3591], ["N", 0.6667, 0.6667, 0.3591], ["N", 0.8333, 1.0, 0.3591], ["N", 0.6667, 0.1667, 0.3591], ["N", 0.8333, 0.5, 0.3591], ["N", 0.0, 0.8333, 0.3591], ["N", 1.0, 0.3333, 0.3591], ["H", 0.3333, 1.0, 0.3375], ["H", 0.1667, 0.1667, 0.3375], ["H", 0.3333, 0.5, 0.3375], ["H", 0.5, 0.8333, 0.3375], ["H", 0.6667, 0.6667, 0.3375], ["H", 0.6667, 0.1667, 0.3375], ["H", 0.8333, 0.5, 0.3375], ["H", 0.0, 0.8333, 0.3375], ["H", 1.0, 0.3333, 0.3375], ["Ga", 0.0011, 0.504, 0.0009], ["Ga", 0.1757, 0.8465, 0.9966], ["Ga", 0.0006, 0.0046, 0.0022], ["Ga", 0.1594, 0.3316, 0.0003], ["Ga", 0.3261, 0.6635, 0.0005], ["Ga", 0.3454, 0.1822, 0.0004], ["Ga", 0.4956, 0.5027, 0.9998], ["Ga", 0.6617, 0.8346, 0.9997], ["Ga", 0.5045, 0.0046, 0.9993], ["Ga", 0.6761, 0.3475, 0.0006], ["Ga", 0.8407, 0.6719, 0.0021], ["Ga", 0.8261, 0.1645, 0.9982], ["N", 0.1667, 0.6765, 0.0129], ["N", 0.3387, 0.009, 0.0125], ["N", 0.1716, 0.1715, 0.0136], ["N", 0.3287, 0.4968, 0.0146], ["N", 0.4961, 0.8326, 0.0136], ["N", 0.5084, 0.3454, 0.0148], ["N", 0.6685, 0.6702, 0.0115], ["N", 0.8283, 0.999, 0.0141], ["N", 0.6684, 0.175, 0.0132], ["N", 0.8408, 0.5085, 0.0156], ["N", 0.0073, 0.84, 0.0137], ["N", 0.994, 0.3316, 0.0135], ["Ga", 0.1667, 0.6687, 0.0543], ["Ga", 0.3338, 0.0006, 0.0541], ["Ga", 0.1681, 0.1679, 0.0549], ["Ga", 0.3327, 0.4992, 0.0551], ["Ga", 0.4994, 0.8333, 0.0547], ["Ga", 0.5013, 0.3349, 0.0552], ["Ga", 0.6666, 0.6671, 0.0544], ["Ga", 0.8322, 1.0, 0.0549], ["Ga", 0.6674, 0.1678, 0.0544], ["Ga", 0.8343, 0.5005, 0.0558], ["Ga", 0.0023, 0.8344, 0.0548], ["Ga", 0.9988, 0.3325, 0.0546], ["N", 0.0, 0.5, 0.0683], ["N", 0.1667, 0.8333, 0.0683], ["N", 0.0, 0.0, 0.0683], ["N", 0.1667, 0.3333, 0.0683], ["N", 0.3333, 0.6667, 0.0683], ["N", 0.3333, 0.1667, 0.0683], ["N", 0.5, 0.5, 0.0683], ["N", 0.6667, 0.8333, 0.0683], ["N", 0.5, 0.0, 0.0683], ["N", 0.6667, 0.3333, 0.0683], ["N", 0.8333, 0.6667, 0.0683], ["N", 0.8333, 0.1667, 0.0683], ["Ga", 0.0, 0.5, 0.1095], ["Ga", 0.1667, 0.8333, 0.1095], ["Ga", 0.0, 0.0, 0.1095], ["Ga", 0.1667, 0.3333, 0.1095], ["Ga", 0.3333, 0.6667, 0.1095], ["Ga", 0.3333, 0.1667, 0.1095], ["Ga", 0.5, 0.5, 0.1095], ["Ga", 0.6667, 0.8333, 0.1095], ["Ga", 0.5, 0.0, 0.1095], ["Ga", 0.6667, 0.3333, 0.1095], ["Ga", 0.8333, 0.6667, 0.1095], ["Ga", 0.8333, 0.1667, 0.1095], ["N", 0.1667, 0.6667, 0.123], ["N", 0.3333, 1.0, 0.123], ["N", 0.1667, 0.1667, 0.123], ["N", 0.3333, 0.5, 0.123], ["N", 0.5, 0.8333, 0.123], ["N", 0.5, 0.3333, 0.123], ["N", 0.6667, 0.6667, 0.123], ["N", 0.8333, 1.0, 0.123], ["N", 0.6667, 0.1667, 0.123], ["N", 0.8333, 0.5, 0.123], ["N", 0.0, 0.8333, 0.123], ["N", 1.0, 0.3333, 0.123], ["Ga", 0.1667, 0.6667, 0.1643], ["Ga", 0.3333, 1.0, 0.1643], ["Ga", 0.1667, 0.1667, 0.1643], ["Ga", 0.3333, 0.5, 0.1643], ["Ga", 0.5, 0.8333, 0.1643], ["Ga", 0.5, 0.3333, 0.1643], ["Ga", 0.6667, 0.6667, 0.1643], ["Ga", 0.8333, 1.0, 0.1643], ["Ga", 0.6667, 0.1667, 0.1643], ["Ga", 0.8333, 0.5, 0.1643], ["Ga", 0.0, 0.8333, 0.1643], ["Ga", 1.0, 0.3333, 0.1643], ["N", 0.0, 0.5, 0.1778], ["N", 0.1667, 0.8333, 0.1778], ["N", 0.0, 0.0, 0.1778], ["N", 0.1667, 0.3333, 0.1778], ["N", 0.3333, 0.6667, 0.1778], ["N", 0.3333, 0.1667, 0.1778], ["N", 0.5, 0.5, 0.1778], ["N", 0.6667, 0.8333, 0.1778], ["N", 0.5, 0.0, 0.1778], ["N", 0.6667, 0.3333, 0.1778], ["N", 0.8333, 0.6667, 0.1778], ["N", 0.8333, 0.1667, 0.1778], ["Ga", 0.0, 0.5, 0.219], ["Ga", 0.1667, 0.8333, 0.219], ["Ga", 0.0, 0.0, 0.219], ["Ga", 0.1667, 0.3333, 0.219], ["Ga", 0.3333, 0.6667, 0.219], ["Ga", 0.3333, 0.1667, 0.219], ["Ga", 0.5, 0.5, 0.219], ["Ga", 0.6667, 0.8333, 0.219], ["Ga", 0.5, 0.0, 0.219], ["Ga", 0.6667, 0.3333, 0.219], ["Ga", 0.8333, 0.6667, 0.219], ["Ga", 0.8333, 0.1667, 0.219], ["N", 0.1667, 0.6667, 0.2325], ["N", 0.3333, 1.0, 0.2325], ["N", 0.1667, 0.1667, 0.2325], ["N", 0.3333, 0.5, 0.2325], ["N", 0.5, 0.8333, 0.2325], ["N", 0.5, 0.3333, 0.2325], ["N", 0.6667, 0.6667, 0.2325], ["N", 0.8333, 1.0, 0.2325], ["N", 0.6667, 0.1667, 0.2325], ["N", 0.8333, 0.5, 0.2325], ["N", 0.0, 0.8333, 0.2325], ["N", 1.0, 0.3333, 0.2325], ["H", 0.3333, 1.0, 0.254], ["H", 0.1667, 0.1667, 0.254], ["H", 0.3333, 0.5, 0.254], ["H", 0.5, 0.8333, 0.254], ["H", 0.6667, 0.6667, 0.254], ["H", 0.6667, 0.1667, 0.254], ["H", 0.8333, 0.5, 0.254], ["H", 0.0, 0.8333, 0.254], ["H", 1.0, 0.3333, 0.254], ["N", 0.8141, 0.8919, 0.7298], ["N", 0.6281, 0.7535, 0.7765], ["N", 0.5047, 0.5442, 0.8198], ["Si", 0.9729, 0.1086, 0.6539], ["N", 0.0249, 0.7515, 0.7868], ["N", 0.3422, 0.1288, 0.6325], ["O", 0.5749, 0.6971, 0.8631], ["Al", 0.2229, 0.0306, 0.8494], ["N", 0.2971, 0.6061, 0.9625], ["Al", 0.5557, 0.8059, 0.8889], ["N", 0.7161, 0.4786, 0.6806], ["Si", 0.235, 0.5495, 0.7487], ["N", 0.8511, 0.6002, 0.7279], ["N", 0.4383, 0.7909, 0.8154], ["Al", 0.8371, 0.1776, 0.8955], ["Al", 0.4441, 0.8609, 0.7101], ["N", 0.8056, 0.1066, 0.9589], ["Si", 0.0139, 0.8669, 0.9497], ["Al", 0.6531, 0.4919, 0.645], ["N", 0.9993, 0.5142, 0.631], ["N", 0.8564, 0.5443, 0.9109], ["Al", 0.4713, 0.6484, 0.7057], ["Al", 0.3194, 0.8224, 0.6444], ["Al", 0.0621, 0.1253, 0.8075], ["Al", 0.7021, 0.7146, 0.7453], ["N", 0.1126, 0.1966, 0.6749], ["O", 0.1444, 0.4945, 0.9143], ["N", 0.0654, 0.538, 0.7552], ["Si", 0.981, 0.9872, 0.8942], ["Si", 0.6393, 0.9863, 0.9446], ["Al", 0.0454, 0.3911, 0.6451], ["N", 0.3709, 0.7022, 0.7334], ["Si", 0.0958, 0.3578, 0.8531], ["O", 0.1726, 0.9802, 0.6797], ["Al", 0.2756, 0.6055, 0.891], ["N", 0.0664, 0.9665, 0.8241], ["N", 0.1886, 0.9088, 0.9544], ["N", 0.7128, 0.2501, 0.8949], ["N", 0.3052, 0.545, 0.7799], ["Si", 0.2114, 0.0018, 0.7433], ["N", 0.391, 0.705, 0.6334], ["Al", 0.22, 0.2757, 0.7508], ["Si", 0.9639, 0.1247, 0.9472], ["Si", 0.1364, 0.4849, 0.9477], ["O", 0.5753, 0.3841, 0.9143], ["O", 0.9148, 0.1692, 0.7307], ["N", 0.6423, 0.3103, 0.633], ["Al", 0.2167, 0.3723, 0.6905], ["N", 0.8597, 0.4721, 0.806], ["Si", 0.9393, 0.0473, 0.7437], ["O", 0.6963, 0.8425, 0.6291], ["O", 0.5186, 0.0366, 0.8541], ["O", 0.3424, 0.1021, 0.7209], ["N", 0.3976, 0.2314, 0.9601], ["N", 0.4099, 0.3395, 0.7597], ["Al", 0.4171, 0.6438, 0.839], ["N", 0.706, 0.4271, 0.9631], ["O", 0.3166, 0.8329, 0.6826], ["O", 0.5876, 0.3091, 0.7247], ["Si", 0.764, 0.4189, 0.7246], ["Si", 0.9956, 0.6572, 0.6423], ["Si", 0.4525, 0.6468, 0.9458], ["Al", 0.5408, 0.2809, 0.8421], ["N", 0.1543, 0.8148, 0.6312], ["Si", 0.5516, 0.3902, 0.9478], ["N", 0.7918, 0.7099, 0.8243], ["O", 0.8324, 0.0152, 0.6744], ["Si", 0.8709, 0.6377, 0.8024], ["Al", 0.9862, 0.3285, 0.7138], ["Al", 0.1673, 0.9905, 0.6429], ["N", 0.9963, 0.9825, 0.6335], ["Si", 0.919, 0.8468, 0.8451], ["N", 0.5076, 0.5161, 0.6325], ["N", 0.12, 0.0926, 0.7352], ["N", 0.9905, 0.9971, 0.9625], ["N", 0.3733, 0.2027, 0.8578], ["Al", 0.4876, 0.403, 0.7246], ["O", 0.2175, 0.4244, 0.631], ["O", 0.2991, 0.2858, 0.9099], ["N", 0.4969, 0.9848, 0.6338], ["O", 0.5963, 0.8094, 0.9585], ["Si", 0.4039, 0.8848, 0.839], ["O", 0.3426, 0.3154, 0.702], ["Al", 0.1548, 0.8234, 0.6933], ["Si", 0.9278, 0.448, 0.7755], ["N", 0.2632, 0.906, 0.8308], ["N", 0.6387, 0.9816, 0.9074], ["O", 0.9097, 0.6972, 0.9625], ["N", 0.7971, 0.7621, 0.6803], ["N", 0.2695, 0.0272, 0.7777], ["N", 0.5722, 0.5867, 0.7226], ["O", 0.9541, 0.7336, 0.8626], ["Al", 0.7214, 0.3231, 0.6701], ["O", 0.1364, 0.7421, 0.8987], ["Al", 0.57, 0.8632, 0.6483], ["O", 0.0458, 0.249, 0.8278], ["N", 0.5136, 0.0122, 0.9596], ["N", 0.5479, 0.1649, 0.6784], ["Al", 0.0235, 0.6908, 0.7487], ["O", 0.3582, 0.5378, 0.6777], ["O", 0.9708, 0.3068, 0.8744], ["N", 0.5767, 0.8292, 0.6887], ["N", 0.9535, 0.1071, 0.912], ["N", 0.1493, 0.8409, 0.731], ["O", 0.5205, 0.0221, 0.7274], ["N", 0.7157, 0.5623, 0.7815], ["Al", 0.4519, 0.7306, 0.7796], ["Si", 0.6483, 0.6547, 0.7994], ["Si", 0.3234, 0.1766, 0.8919], ["Al", 0.293, 0.3189, 0.9451], ["N", 0.7726, 0.3585, 0.7591], ["Si", 0.6876, 0.3936, 0.7867], ["N", 0.6644, 0.4412, 0.8616], ["N", 0.9299, 0.209, 0.6332], ["Si", 0.7091, 0.4021, 0.8939], ["N", 0.1769, 0.3947, 0.7301], ["Si", 0.8691, 0.5302, 0.9475], ["Si", 0.3719, 0.2099, 0.785], ["N", 0.4732, 0.4965, 0.9569], ["N", 0.8724, 0.9317, 0.8667], ["Si", 0.8412, 0.6412, 0.6916], ["Al", 0.6311, 0.5807, 0.851], ["N", 0.0005, 0.6796, 0.6779], ["N", 0.9722, 0.8408, 0.9148], ["O", 0.3929, 0.7811, 0.8686], ["N", 0.8376, 0.6529, 0.6297], ["Si", 0.5018, 0.1404, 0.712], ["Si", 0.3779, 0.5458, 0.6426], ["Si", 0.9719, 0.7022, 0.8955], ["Al", 0.3665, 0.4343, 0.7934], ["Si", 0.1599, 0.9004, 0.803], ["N", 0.9946, 0.4961, 0.9604], ["O", 0.9529, 0.0649, 0.7779], ["Si", 0.4954, 0.1435, 0.6439], ["N", 0.439, 0.6655, 0.9119], ["O", 0.0737, 0.411, 0.682], ["N", 0.5365, 0.2724, 0.8025], ["Si", 0.7586, 0.8784, 0.6954], ["N", 0.3867, 0.0682, 0.9085], ["N", 0.1214, 0.3064, 0.9581], ["N", 0.245, 0.5068, 0.8566], ["Al", 0.2052, 0.1355, 0.6969], ["Al", 0.832, 0.811, 0.6432], ["N", 0.1564, 0.0312, 0.8861], ["Al", 0.5509, 0.0803, 0.8912], ["O", 0.8295, 0.3419, 0.7043], ["Al", 0.3852, 0.0604, 0.9479], ["Al", 0.1999, 0.9144, 0.9101], ["N", 0.2438, 0.244, 0.7975]]}, "structure_after_r2scan": {"lattice_angstrom": [[9.567, 5.524, 0.0], [-9.567, 5.524, 0.0], [0.0, 0.0, 47.427]], "sites_fractional": [["Ga", 0.9995, 0.5005, 0.5907], ["Ga", 0.1666, 0.8295, 0.5902], ["Ga", 0.9986, 0.9975, 0.5923], ["Ga", 0.1715, 0.3394, 0.5912], ["Ga", 0.3407, 0.6704, 0.5914], ["Ga", 0.3372, 0.164, 0.5933], ["Ga", 0.501, 0.4987, 0.5914], ["Ga", 0.6713, 0.8321, 0.5894], ["Ga", 0.5018, 0.9955, 0.5924], ["Ga", 0.6683, 0.326, 0.5932], ["Ga", 0.8329, 0.6606, 0.5892], ["Ga", 0.8466, 0.1682, 0.5949], ["N", 0.1719, 0.6656, 0.5776], ["N", 0.3359, 0.9965, 0.5776], ["N", 0.1691, 0.1682, 0.5802], ["N", 0.3376, 0.5031, 0.5774], ["N", 0.5055, 0.8341, 0.5775], ["N", 0.502, 0.3307, 0.5786], ["N", 0.6678, 0.6648, 0.577], ["N", 0.8369, 0.0008, 0.578], ["N", 0.6734, 0.1619, 0.58], ["N", 0.83, 0.4926, 0.5769], ["N", 0.001, 0.8326, 0.5774], ["N", 0.0047, 0.3359, 0.5778], ["Ga", 0.1675, 0.6664, 0.5367], ["Ga", 0.334, 0.9998, 0.5369], ["Ga", 0.1674, 0.167, 0.5377], ["Ga", 0.334, 0.5007, 0.5366], ["Ga", 0.5004, 0.834, 0.5365], ["Ga", 0.5005, 0.3327, 0.5375], ["Ga", 0.6665, 0.6661, 0.5363], ["Ga", 0.8343, 0.0013, 0.537], ["Ga", 0.6682, 0.1662, 0.5381], ["Ga", 0.8322, 0.4981, 0.5364], ["Ga", 0.0003, 0.8337, 0.5365], ["Ga", 0.0001, 0.3334, 0.537], ["N", 0.0, 0.5, 0.5233], ["N", 0.1667, 0.8333, 0.5233], ["N", 0.0, 0.0, 0.5233], ["N", 0.1667, 0.3333, 0.5233], ["N", 0.3333, 0.6667, 0.5233], ["N", 0.3333, 0.1667, 0.5233], ["N", 0.5, 0.5, 0.5233], ["N", 0.6667, 0.8333, 0.5233], ["N", 0.5, 0.0, 0.5233], ["N", 0.6667, 0.3333, 0.5233], ["N", 0.8333, 0.6667, 0.5233], ["N", 0.8333, 0.1667, 0.5233], ["Ga", 0.0, 0.5, 0.4821], ["Ga", 0.1667, 0.8333, 0.4821], ["Ga", 0.0, 0.0, 0.4821], ["Ga", 0.1667, 0.3333, 0.4821], ["Ga", 0.3333, 0.6667, 0.4821], ["Ga", 0.3333, 0.1667, 0.4821], ["Ga", 0.5, 0.5, 0.4821], ["Ga", 0.6667, 0.8333, 0.4821], ["Ga", 0.5, 0.0, 0.4821], ["Ga", 0.6667, 0.3333, 0.4821], ["Ga", 0.8333, 0.6667, 0.4821], ["Ga", 0.8333, 0.1667, 0.4821], ["N", 0.1667, 0.6667, 0.4686], ["N", 0.3333, 1.0, 0.4686], ["N", 0.1667, 0.1667, 0.4686], ["N", 0.3333, 0.5, 0.4686], ["N", 0.5, 0.8333, 0.4686], ["N", 0.5, 0.3333, 0.4686], ["N", 0.6667, 0.6667, 0.4686], ["N", 0.8333, 1.0, 0.4686], ["N", 0.6667, 0.1667, 0.4686], ["N", 0.8333, 0.5, 0.4686], ["N", 0.0, 0.8333, 0.4686], ["N", 1.0, 0.3333, 0.4686], ["Ga", 0.1667, 0.6667, 0.4273], ["Ga", 0.3333, 1.0, 0.4273], ["Ga", 0.1667, 0.1667, 0.4273], ["Ga", 0.3333, 0.5, 0.4273], ["Ga", 0.5, 0.8333, 0.4273], ["Ga", 0.5, 0.3333, 0.4273], ["Ga", 0.6667, 0.6667, 0.4273], ["Ga", 0.8333, 1.0, 0.4273], ["Ga", 0.6667, 0.1667, 0.4273], ["Ga", 0.8333, 0.5, 0.4273], ["Ga", 0.0, 0.8333, 0.4273], ["Ga", 1.0, 0.3333, 0.4273], ["N", 0.0, 0.5, 0.4138], ["N", 0.1667, 0.8333, 0.4138], ["N", 0.0, 0.0, 0.4138], ["N", 0.1667, 0.3333, 0.4138], ["N", 0.3333, 0.6667, 0.4138], ["N", 0.3333, 0.1667, 0.4138], ["N", 0.5, 0.5, 0.4138], ["N", 0.6667, 0.8333, 0.4138], ["N", 0.5, 0.0, 0.4138], ["N", 0.6667, 0.3333, 0.4138], ["N", 0.8333, 0.6667, 0.4138], ["N", 0.8333, 0.1667, 0.4138], ["Ga", 0.0, 0.5, 0.3725], ["Ga", 0.1667, 0.8333, 0.3725], ["Ga", 0.0, 0.0, 0.3725], ["Ga", 0.1667, 0.3333, 0.3725], ["Ga", 0.3333, 0.6667, 0.3725], ["Ga", 0.3333, 0.1667, 0.3725], ["Ga", 0.5, 0.5, 0.3725], ["Ga", 0.6667, 0.8333, 0.3725], ["Ga", 0.5, 0.0, 0.3725], ["Ga", 0.6667, 0.3333, 0.3725], ["Ga", 0.8333, 0.6667, 0.3725], ["Ga", 0.8333, 0.1667, 0.3725], ["N", 0.1667, 0.6667, 0.3591], ["N", 0.3333, 1.0, 0.3591], ["N", 0.1667, 0.1667, 0.3591], ["N", 0.3333, 0.5, 0.3591], ["N", 0.5, 0.8333, 0.3591], ["N", 0.5, 0.3333, 0.3591], ["N", 0.6667, 0.6667, 0.3591], ["N", 0.8333, 1.0, 0.3591], ["N", 0.6667, 0.1667, 0.3591], ["N", 0.8333, 0.5, 0.3591], ["N", 0.0, 0.8333, 0.3591], ["N", 1.0, 0.3333, 0.3591], ["H", 0.3333, 1.0, 0.3375], ["H", 0.1667, 0.1667, 0.3375], ["H", 0.3333, 0.5, 0.3375], ["H", 0.5, 0.8333, 0.3375], ["H", 0.6667, 0.6667, 0.3375], ["H", 0.6667, 0.1667, 0.3375], ["H", 0.8333, 0.5, 0.3375], ["H", 0.0, 0.8333, 0.3375], ["H", 1.0, 0.3333, 0.3375], ["Ga", 0.9943, 0.4994, 0.0011], ["Ga", 0.1701, 0.8415, 0.9974], ["Ga", 0.9954, 0.9988, 0.0017], ["Ga", 0.1532, 0.3273, 0.0002], ["Ga", 0.3187, 0.658, 0.0003], ["Ga", 0.3394, 0.1766, 0.0003], ["Ga", 0.4892, 0.4983, 0.9991], ["Ga", 0.6561, 0.8305, 0.9991], ["Ga", 0.4983, 0.0004, 0.999], ["Ga", 0.6692, 0.3429, 0.0005], ["Ga", 0.8352, 0.6679, 0.002], ["Ga", 0.8201, 0.159, 0.998], ["N", 0.1607, 0.6712, 0.0133], ["N", 0.3343, 0.0055, 0.013], ["N", 0.1659, 0.167, 0.0134], ["N", 0.3241, 0.493, 0.0145], ["N", 0.491, 0.8284, 0.0132], ["N", 0.5022, 0.3414, 0.0145], ["N", 0.6629, 0.6662, 0.0111], ["N", 0.8242, 0.9948, 0.0138], ["N", 0.6634, 0.1709, 0.013], ["N", 0.8341, 0.5044, 0.0156], ["N", 0.0011, 0.8349, 0.014], ["N", 0.9887, 0.3273, 0.0135], ["Ga", 0.1661, 0.6681, 0.0544], ["Ga", 0.3335, 0.0005, 0.0542], ["Ga", 0.1673, 0.1673, 0.0547], ["Ga", 0.3322, 0.4987, 0.055], ["Ga", 0.4986, 0.8329, 0.0544], ["Ga", 0.5006, 0.3346, 0.055], ["Ga", 0.6658, 0.6667, 0.0542], ["Ga", 0.8318, 0.9995, 0.0547], ["Ga", 0.6668, 0.1674, 0.0542], ["Ga", 0.8336, 0.5002, 0.0557], ["Ga", 0.0014, 0.8339, 0.0549], ["Ga", 0.9982, 0.3319, 0.0546], ["N", 0.0, 0.5, 0.0683], ["N", 0.1667, 0.8333, 0.0683], ["N", 0.0, 0.0, 0.0683], ["N", 0.1667, 0.3333, 0.0683], ["N", 0.3333, 0.6667, 0.0683], ["N", 0.3333, 0.1667, 0.0683], ["N", 0.5, 0.5, 0.0683], ["N", 0.6667, 0.8333, 0.0683], ["N", 0.5, 0.0, 0.0683], ["N", 0.6667, 0.3333, 0.0683], ["N", 0.8333, 0.6667, 0.0683], ["N", 0.8333, 0.1667, 0.0683], ["Ga", 0.0, 0.5, 0.1095], ["Ga", 0.1667, 0.8333, 0.1095], ["Ga", 0.0, 0.0, 0.1095], ["Ga", 0.1667, 0.3333, 0.1095], ["Ga", 0.3333, 0.6667, 0.1095], ["Ga", 0.3333, 0.1667, 0.1095], ["Ga", 0.5, 0.5, 0.1095], ["Ga", 0.6667, 0.8333, 0.1095], ["Ga", 0.5, 0.0, 0.1095], ["Ga", 0.6667, 0.3333, 0.1095], ["Ga", 0.8333, 0.6667, 0.1095], ["Ga", 0.8333, 0.1667, 0.1095], ["N", 0.1667, 0.6667, 0.123], ["N", 0.3333, 1.0, 0.123], ["N", 0.1667, 0.1667, 0.123], ["N", 0.3333, 0.5, 0.123], ["N", 0.5, 0.8333, 0.123], ["N", 0.5, 0.3333, 0.123], ["N", 0.6667, 0.6667, 0.123], ["N", 0.8333, 1.0, 0.123], ["N", 0.6667, 0.1667, 0.123], ["N", 0.8333, 0.5, 0.123], ["N", 0.0, 0.8333, 0.123], ["N", 1.0, 0.3333, 0.123], ["Ga", 0.1667, 0.6667, 0.1643], ["Ga", 0.3333, 1.0, 0.1643], ["Ga", 0.1667, 0.1667, 0.1643], ["Ga", 0.3333, 0.5, 0.1643], ["Ga", 0.5, 0.8333, 0.1643], ["Ga", 0.5, 0.3333, 0.1643], ["Ga", 0.6667, 0.6667, 0.1643], ["Ga", 0.8333, 1.0, 0.1643], ["Ga", 0.6667, 0.1667, 0.1643], ["Ga", 0.8333, 0.5, 0.1643], ["Ga", 0.0, 0.8333, 0.1643], ["Ga", 1.0, 0.3333, 0.1643], ["N", 0.0, 0.5, 0.1778], ["N", 0.1667, 0.8333, 0.1778], ["N", 0.0, 0.0, 0.1778], ["N", 0.1667, 0.3333, 0.1778], ["N", 0.3333, 0.6667, 0.1778], ["N", 0.3333, 0.1667, 0.1778], ["N", 0.5, 0.5, 0.1778], ["N", 0.6667, 0.8333, 0.1778], ["N", 0.5, 0.0, 0.1778], ["N", 0.6667, 0.3333, 0.1778], ["N", 0.8333, 0.6667, 0.1778], ["N", 0.8333, 0.1667, 0.1778], ["Ga", 0.0, 0.5, 0.219], ["Ga", 0.1667, 0.8333, 0.219], ["Ga", 0.0, 0.0, 0.219], ["Ga", 0.1667, 0.3333, 0.219], ["Ga", 0.3333, 0.6667, 0.219], ["Ga", 0.3333, 0.1667, 0.219], ["Ga", 0.5, 0.5, 0.219], ["Ga", 0.6667, 0.8333, 0.219], ["Ga", 0.5, 0.0, 0.219], ["Ga", 0.6667, 0.3333, 0.219], ["Ga", 0.8333, 0.6667, 0.219], ["Ga", 0.8333, 0.1667, 0.219], ["N", 0.1667, 0.6667, 0.2325], ["N", 0.3333, 1.0, 0.2325], ["N", 0.1667, 0.1667, 0.2325], ["N", 0.3333, 0.5, 0.2325], ["N", 0.5, 0.8333, 0.2325], ["N", 0.5, 0.3333, 0.2325], ["N", 0.6667, 0.6667, 0.2325], ["N", 0.8333, 1.0, 0.2325], ["N", 0.6667, 0.1667, 0.2325], ["N", 0.8333, 0.5, 0.2325], ["N", 0.0, 0.8333, 0.2325], ["N", 1.0, 0.3333, 0.2325], ["H", 0.3333, 1.0, 0.254], ["H", 0.1667, 0.1667, 0.254], ["H", 0.3333, 0.5, 0.254], ["H", 0.5, 0.8333, 0.254], ["H", 0.6667, 0.6667, 0.254], ["H", 0.6667, 0.1667, 0.254], ["H", 0.8333, 0.5, 0.254], ["H", 0.0, 0.8333, 0.254], ["H", 1.0, 0.3333, 0.254], ["N", 0.7914, 0.882, 0.7311], ["N", 0.6062, 0.7353, 0.7791], ["N", 0.475, 0.5249, 0.8214], ["Si", 0.9629, 0.0985, 0.6537], ["N", 0.9983, 0.7347, 0.7885], ["N", 0.3299, 0.1192, 0.6322], ["O", 0.5482, 0.6785, 0.8642], ["Al", 0.2143, 0.0648, 0.8447], ["N", 0.2788, 0.5931, 0.9627], ["Al", 0.5341, 0.7946, 0.8889], ["N", 0.6943, 0.4724, 0.6795], ["Si", 0.2131, 0.5351, 0.7501], ["N", 0.8322, 0.5806, 0.7287], ["N", 0.4138, 0.7824, 0.816], ["Al", 0.8182, 0.1599, 0.8956], ["Al", 0.4261, 0.8457, 0.7112], ["N", 0.7925, 0.0925, 0.9589], ["Si", 0.012, 0.8571, 0.9498], ["Al", 0.6414, 0.485, 0.644], ["N", 0.9892, 0.5074, 0.6304], ["N", 0.8437, 0.5338, 0.9111], ["Al", 0.4526, 0.6326, 0.7066], ["Al", 0.3062, 0.8118, 0.6452], ["Al", 0.0464, 0.118, 0.8083], ["Al", 0.676, 0.7095, 0.7469], ["N", 0.1092, 0.1882, 0.6735], ["O", 0.1198, 0.4792, 0.9145], ["N", 0.0486, 0.5284, 0.7571], ["Si", 0.969, 0.9789, 0.8935], ["Si", 0.625, 0.9747, 0.9443], ["Al", 0.0292, 0.3797, 0.6441], ["N", 0.3521, 0.6862, 0.7341], ["Si", 0.0753, 0.3582, 0.8518], ["O", 0.1608, 0.9664, 0.6796], ["Al", 0.2398, 0.613, 0.8921], ["N", 0.0331, 0.949, 0.8241], ["N", 0.1792, 0.8934, 0.9569], ["N", 0.6984, 0.2375, 0.896], ["N", 0.2837, 0.5215, 0.7807], ["Si", 0.1869, 0.9847, 0.7439], ["N", 0.3795, 0.6957, 0.6338], ["Al", 0.2079, 0.2659, 0.7427], ["Si", 0.951, 0.1116, 0.947], ["Si", 0.1184, 0.4702, 0.9479], ["O", 0.5628, 0.3746, 0.9141], ["O", 0.8944, 0.1551, 0.7289], ["N", 0.6297, 0.2995, 0.6335], ["Al", 0.1953, 0.3617, 0.6901], ["N", 0.8432, 0.4561, 0.8084], ["Si", 0.9213, 0.0389, 0.7438], ["O", 0.6858, 0.8348, 0.6296], ["O", 0.5109, 0.0506, 0.8526], ["O", 0.3221, 0.0883, 0.7219], ["N", 0.3849, 0.2198, 0.9599], ["N", 0.367, 0.3116, 0.7643], ["Al", 0.3944, 0.6353, 0.8403], ["N", 0.6923, 0.4178, 0.963], ["O", 0.2993, 0.8176, 0.6833], ["O", 0.5703, 0.2975, 0.7273], ["Si", 0.7501, 0.4016, 0.7291], ["Si", 0.9817, 0.6471, 0.6426], ["Si", 0.432, 0.6367, 0.945], ["Al", 0.5337, 0.2442, 0.8441], ["N", 0.1423, 0.8052, 0.6314], ["Si", 0.5375, 0.3789, 0.9476], ["N", 0.7641, 0.6878, 0.826], ["O", 0.8238, 0.0055, 0.6748], ["Si", 0.8458, 0.6173, 0.8046], ["Al", 0.9643, 0.3169, 0.7137], ["Al", 0.156, 0.9803, 0.643], ["N", 0.9853, 0.9719, 0.6336], ["Si", 0.8939, 0.8275, 0.8458], ["N", 0.4947, 0.5075, 0.6317], ["N", 0.0954, 0.0735, 0.7337], ["N", 0.9821, 0.9857, 0.9618], ["N", 0.3748, 0.2076, 0.8601], ["Al", 0.4719, 0.3918, 0.7308], ["O", 0.2049, 0.4173, 0.6304], ["O", 0.2816, 0.2726, 0.911], ["N", 0.4848, 0.9754, 0.6346], ["O", 0.58, 0.7979, 0.9576], ["Si", 0.3874, 0.8877, 0.8386], ["O", 0.3147, 0.3024, 0.7087], ["Al", 0.1367, 0.8075, 0.694], ["Si", 0.9162, 0.4327, 0.7786], ["N", 0.2498, 0.9153, 0.8309], ["N", 0.6254, 0.9721, 0.907], ["O", 0.8979, 0.6877, 0.962], ["N", 0.7879, 0.7553, 0.6816], ["N", 0.2403, 0.0085, 0.778], ["N", 0.553, 0.5726, 0.7246], ["O", 0.939, 0.7185, 0.8626], ["Al", 0.6976, 0.3161, 0.6721], ["O", 0.1296, 0.7247, 0.8964], ["Al", 0.5569, 0.8513, 0.6488], ["O", 0.0419, 0.2648, 0.8238], ["N", 0.5014, 0.0036, 0.9592], ["N", 0.5254, 0.1581, 0.6794], ["Al", 0.0011, 0.6752, 0.7505], ["O", 0.3441, 0.5212, 0.6777], ["O", 0.9472, 0.2816, 0.8722], ["N", 0.5611, 0.8156, 0.6892], ["N", 0.9378, 0.0941, 0.912], ["N", 0.1259, 0.8241, 0.7315], ["O", 0.5031, 0.0096, 0.7273], ["N", 0.6892, 0.5345, 0.7838], ["Al", 0.429, 0.7099, 0.7819], ["Si", 0.6202, 0.6278, 0.8011], ["Si", 0.3098, 0.1685, 0.8922], ["Al", 0.279, 0.308, 0.9457], ["N", 0.761, 0.3389, 0.7618], ["Si", 0.6718, 0.3702, 0.7897], ["N", 0.6541, 0.4239, 0.8611], ["N", 0.9211, 0.1974, 0.6324], ["Si", 0.6957, 0.3895, 0.8937], ["N", 0.1513, 0.3863, 0.729], ["Si", 0.8554, 0.5203, 0.9478], ["Si", 0.3498, 0.1843, 0.7891], ["N", 0.458, 0.4865, 0.9561], ["N", 0.847, 0.9085, 0.8686], ["Si", 0.8218, 0.6255, 0.6928], ["Al", 0.5986, 0.5524, 0.8525], ["N", 0.9822, 0.666, 0.6781], ["N", 0.9824, 0.8354, 0.914], ["O", 0.3841, 0.7957, 0.8689], ["N", 0.826, 0.6455, 0.6295], ["Si", 0.4821, 0.1284, 0.7131], ["Si", 0.3649, 0.5352, 0.6425], ["Si", 0.9605, 0.6859, 0.8949], ["Al", 0.3289, 0.4009, 0.7979], ["Si", 0.1315, 0.8864, 0.8043], ["N", 0.9794, 0.4851, 0.9609], ["O", 0.9475, 0.0699, 0.7774], ["Si", 0.4821, 0.1341, 0.6443], ["N", 0.4078, 0.6637, 0.912], ["O", 0.0489, 0.3908, 0.681], ["N", 0.5197, 0.2437, 0.8035], ["Si", 0.7441, 0.8685, 0.6961], ["N", 0.366, 0.0527, 0.9085], ["N", 0.1068, 0.2949, 0.9583], ["N", 0.2162, 0.5133, 0.8571], ["Al", 0.1881, 0.1184, 0.6969], ["Al", 0.821, 0.8023, 0.6442], ["N", 0.1414, 0.0312, 0.8826], ["Al", 0.5345, 0.0702, 0.8919], ["O", 0.8067, 0.3297, 0.7053], ["Al", 0.3652, 0.0423, 0.9479], ["Al", 0.1841, 0.906, 0.904], ["N", 0.241, 0.21, 0.8113]]}, "definitions": "The barrier for holes is the channel's valence edge less the insulator's, and that for electrons is the insulator's conduction edge less the channel's. By our own rule, the glass's valence edge passes over one filled level for every 20 anions, which in oxides usually puts it 0.2 to 0.7 eV under the highest, and with nitrogen can put it further. Its conduction edge passes over up to as many empty levels that are spread over fewer than ten atoms.", "run_times": ["r²SCAN and HSE06 on the channel's crystal (4 atoms): 11 s on 16 vCPUs (Intel Xeon).", "melt, quench and vibrations of the glass with PET-MAD, 6 runs (133 atoms): 2,702 to 4,675 s each on 4 vCPUs (AMD EPYC).", "r²SCAN relaxation of the glass in the DFT code, 6 runs (133 atoms): 99 to 335 s each on 16 vCPUs (AMD EPYC, Intel Xeon).", "levels of the glass in the DFT code, once with HSE06 and twice with dielectric-dependent PBE0, 6 runs (133 atoms): 157 to 650 s each on 16 vCPUs (AMD EPYC, Intel Xeon).", "melt and quench of the insulator on the channel with PET-MAD, 10 runs (317 atoms): 841 to 2,036 s each on 16 vCPUs (AMD EPYC).", "r²SCAN relaxation of the stack in the DFT code, 10 runs (407 atoms): 365 to 685 s each on 16 vCPUs (AMD EPYC, Intel Xeon)."]}